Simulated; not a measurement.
{"formula": "CoNi4Pt3", "space_group": "C2/m", "property": "orbital make-up of the electronic states", "method": {"name": "r²SCAN, with Löwdin's projections of the states", "program": "our DFT code", "known_error": "In our tests on 61 crystals, our DFT code and VASP agreed within 0.05 eV on a centre and 1 point on a share nine times in ten, but another choice of orbitals often changes a share by 10 to 60% of itself, and typically moves a centre by 0.1 eV, or by 0.3 for an early metal's d and 0.7 for a metal's p."}, "notes": ["Our DFT code projects the states on free atoms' orbitals, made orthogonal by Löwdin's method, and our own script averages over energy, so counts and shares are approximate.", "A shell's centre is the mean energy of the middle 80% of its filled states, over all its element's atoms, and its marks are the means around their 10% and 90% points. Its count includes its share of the bonds, so a formally empty shell has one too.", "Energies are from the Fermi level, and states are counted down to −12 eV. A shell may have gaps between its marks, so its centre is a mean and needn't be a level. Weight in a distant band can pull a mark far out, and the centre too.", "Densities of states are of both spins, and are converged to about 5%, except beside narrow peaks and in dips. Those at the Fermi level are averaged over about 0.1 eV, so beside a steep edge they take in its tail.", "The rest of the states lies in shells that aren't named, such as most elements' outer s, or in no orbital, as between the atoms. Most metals' empty p shells aren't projected on, so their neighbours' counts and shares take in part of that weight.", "These states are calculated without spin–orbit coupling, which would split Pt 5d.", "The remaining notes are on the crystal's structure and ground state.", "r²SCAN puts the magnetic metals Cr, Fe and Co too low in energy beside many of their compounds, so one that has been made can seem unstable, most of all where that element is among its competing phases.", "r²SCAN can give a metal moments that are too large, or that the real one lacks, and can choose the wrong order."], "values": {"filled_shells": {"Co 3d": {"electrons_per_atom": 7.7, "centre_eV": -2.71, "lower_mark_eV": -4.9, "upper_mark_eV": -0.7}, "Ni 3d": {"electrons_per_atom": 8.8, "centre_eV": -2.16, "lower_mark_eV": -4.3, "upper_mark_eV": -0.8}, "Pt 5d": {"electrons_per_atom": 9.0, "centre_eV": -4.0, "lower_mark_eV": -6.4, "upper_mark_eV": -1.1}}, "states_at_the_fermi_level_per_eV_per_atom": 0.71, "mean_states_per_eV_per_atom_in_ranges_from_the_fermi_level": {"−1.5 to 0 eV": 1.51, "−0.3 to 0 eV": 0.81, "0 to 0.3 eV": 0.85, "0 to 1.5 eV": 0.71}, "shares_at_the_fermi_level_percent": {"Ni 3d": 51, "Pt 5d": 24, "Co 3d": 14, "the rest": 10}, "states_at_the_fermi_level_per_eV_per_atom_of_its_element": {"Co 3d": 0.8, "Ni 3d": 0.73, "Pt 5d": 0.46}}, "structure": {"cell": {"a": 16.758, "b": 2.663, "c": 4.59, "beta": 95.16}, "sites": [["Co", "2a", 0, 0, 0], ["Ni", "4i", 0.1219, 0, 0.3608], ["Ni", "4i", 0.3792, 0, 0.1147], ["Pt", "2d", 0, 0.5, 0.5], ["Pt", "4i", 0.2502, 0, 0.7496]], "relaxed_in": "r²SCAN", "starting_structure": "a calculated one from the Alexandria database"}, "ground_state": {"method": "r²SCAN", "program": "our DFT code", "energy_above_hull_meV_per_atom": 55, "magnetic_order": "ferromagnetic"}, "notes_on_the_results": {"notes": ["Within 1.5 eV of the Fermi level the density of states, per eV and atom and averaged over about 0.1 eV, is highest (2.59) at −1.40 eV. Within 1.5 eV of the Fermi level it is lowest (0.34) at the upper end of that range."]}, "run_times": {"this_property": ["Our DFT code, r²SCAN single point with density of states (8 atoms, 1,352 k-points, 9,375-point k-mesh for the density of states, spin-polarised): 6.5 min on 16 vCPUs (Intel Xeon)."]}}